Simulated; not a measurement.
{"formula": "Y6MoO12", "space_group": "R-3", "property": "core-level shift in X-ray photoemission", "of": {"line": "Mo 3d", "reference": "molybdenum, in space group 229"}, "method": {"name": "r²SCAN without spin–orbit coupling, with a core electron taken out of one atom in a supercell of 38 atoms, and the valence electrons relaxed (ΔSCF). Our own script subtracts the reference crystal's result", "program": "VASP 6.6.1, with our DFT code and pydefect 0.10.1 for a charged supercell's images", "known_error": "In our tests on 16 lines of oxides with a gap, 11 shifts were 0.4 to 1.5 eV above the measured ones, by 1.1 on average, and the others, which were Ti's and those of the narrow-gap Bi₂O₂Se, were up to 0.8 below them."}, "notes": ["The hole leaves the supercell charged. The screening part includes a correction of +0.58 eV for its periodic images, with the electrons' permittivity of 4.3 to 4.5 that our DFT code gives in r²SCAN.", "Counted from the valence band's top, as the known error's measurements of such crystals are too, a shift tells as much of that top as of the atom's charge. Counted from the Fermi level, as most spectra are, the line would lie higher by up to that top's real distance from the conduction band. The top is r²SCAN's, whose error differs between kinds of state, so a small shift between two crystals with unlike tops may be the functional's.", "A positive shift is a higher binding energy than the reference's. The initial-state part is from the level's depth in the ground state, and the screening part is positive where the hole is screened less well than in the reference. Satellites, vibrations and surfaces are left out.", "The level's depth is from the crystal's own cell, and the screening part from two runs of the supercell with the same settings, with the hole and without. There the hole's atom is a species of its own, and the others may have softer PAW files.", "The reference was calculated at its measured structure.", "The remaining notes are on the crystal's structure and ground state.", "The gap in r²SCAN is typically 20 to 30% too narrow, by our tests."], "structure": {"cell": {"a": 9.75, "c": 9.326}, "sites": [["Y", "18f", 0.0424, 0.2551, 0.6439], ["Mo", "3a", 0, 0, 0], ["O", "18f", 0.032, 0.2235, 0.4003], ["O", "18f", 0.038, 0.1828, 0.8879]], "relaxed_in": "r²SCAN", "starting_structure": "a calculated one from the Materials Cloud three-dimensional crystals database, as copied in the data set Massive Atomic Diversity"}, "values": {"binding_energy_from_the_valence_band_top_eV": 230.72, "binding_energy_shift_eV": 2.82, "initial_state_part_eV": 1.45, "screening_part_eV": 1.37, "counted_from": "the valence band's top", "reference_counted_from": "the Fermi level"}, "ground_state": {"method": "r²SCAN", "program": "our DFT code", "energy_above_hull_meV_per_atom": 0, "magnetic_order": "none"}, "run_times": {"this_property": ["Our DFT code, r²SCAN DFPT permittivity and Born charges with their ground state (19 atoms, 100 k-points, 100-point k-mesh for the density and further k-points of its own for the field's response): 22 s on 16 vCPUs (Intel Xeon).", "pydefect, image-charge correction: 3 s on 4 vCPUs (AMD EPYC).", "Its runs, timed or not, include those on its reference."]}}